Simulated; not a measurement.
{"formula": "Zr2TiPdN", "space_group": "P4/mmm", "property": "relaxed structure and formation energy", "method": {"name": "r²SCAN", "program": "dft", "known_error": "On compounds other than oxides and halides in our tests, it missed measured formation enthalpies by 0.06 eV per atom and volumes by 1.6% on average. Its competing phases and elements may have used any of our builds. Put on one zero, their energies agreed within 0.13 meV per atom in nine of ten, but about one magnetic run in fifty ended in another state."}, "notes": ["A learned potential took the relaxation's first steps, and DFT finished it. No distortion of lower symmetry was looked for, except any that an order of spins or orbitals brings, so the crystal may be unstable against one.", "The hull is built from a list of measured and predicted phases of these elements, in the same method. Most of those were relaxed by a learned potential and then loosely by DFT, which in a few left the potential's cell as it was.", "In our tests the cohesive energies of 22 transition metals missed by 0.4 eV per atom on average, and a compound carries its elements' errors in proportion.", "The states at the Fermi level are averaged over about 0.1 eV.", "Our list of phases has no other structure of this formula, so none was compared.", "r²SCAN can give a metal moments that are too large, or that the real one lacks, and can choose the wrong order."], "structure": {"cell": {"a": 4.471, "c": 4.039}, "sites": [["Zr", "2e", 0, 0.5, 0.5], ["Ti", "1a", 0, 0, 0], ["Pd", "1c", 0.5, 0.5, 0], ["N", "1b", 0, 0, 0.5]], "relaxed_in": "r²SCAN", "before_relaxation": {"source": "a calculated one from the Alexandria database", "space_group": "P4/mmm", "cell": {"a": 4.492, "c": 4.068}, "sites": [["Zr", "2e", 0, 0.5, 0.5], ["Ti", "1a", 0, 0, 0], ["Pd", "1c", 0.5, 0.5, 0], ["N", "1b", 0, 0, 0.5]]}}, "values": {"formation_energy_eV_per_atom": -1.053, "energy_above_hull_meV_per_atom": 93, "cohesive_energy_eV_per_atom": 6.04, "band_gap_eV": 0.0, "states_at_fermi_level_per_eV_per_atom": 0.7, "unenhanced_sommerfeld_coefficient_mJ_per_K2_per_mol_of_atoms": 1.66, "density_g_per_cm3": 7.21, "volume_Å3_per_atom": 16.15, "magnetic_order": "ferromagnetic", "kind_of_order_is_decided_in_this_method": true, "net_moment_μB_per_formula_unit": 0.85, "dimensions_of_bonding": 3, "is_polar": false, "nearest_neighbours_Å": {"Ti–N": 2.02, "Zr–N": 2.24, "Zr–Pd": 3.01}, "neighbours": {"Zr": "2 N at 2.24 Å (180° apart), 4 Ti at 3.01 Å, 4 Pd at 3.01 Å and 4 Zr at 3.16 Å", "Ti": "2 N at 2.02 Å (180° apart), 8 Zr at 3.01 Å and 4 Pd at 3.16 Å", "Pd": "8 Zr at 3.01 Å and 4 Ti at 3.16 Å [cuboctahedron]", "N": "2 Ti at 2.02 Å (180° apart) and 4 Zr at 2.24 Å [NTi₂Zr₄ octahedron]"}, "lowest_mixture_of_other_formulas": [{"formula": "Zr4Pd2N", "space_group": "Fd-3m", "share_of_atoms": 0.7, "formation_energy_eV_per_atom": -1.012, "structure_is_from": "the Materials Project"}, {"formula": "Ti2N", "space_group": "P4_2/mnm", "share_of_atoms": 0.3, "formation_energy_eV_per_atom": -1.458, "structure_is_from": "the Materials Project"}], "energy_above_that_mixture_meV_per_atom": 93}, "notes_on_the_results": {"notes": ["The formation energy is relative to ω-Zr (lower in r²SCAN than its usual form), ω-Ti (lower in r²SCAN than its usual form), fcc Pd (ferromagnetic in r²SCAN, unlike the real metal; the moments lower that metal by about 10 meV per Pd atom) and N₂ molecules."]}, "run_times": {"relaxation_and_ground_state": ["The learned potential PET-MAD, first guess at the structure, which DFT may not use (5 atoms): 9 s on 4 vCPUs (Intel Xeon).", "r²SCAN single point, 13 runs: from 6 s (5 atoms, 588 k-points, light settings) to 30 s (10 atoms, 8×8×8 k-mesh, spin-polarised) on 4 vCPUs (AMD EPYC), summing to 3.4 min.", "r²SCAN single point, 3 runs (spin-polarised): from 12 s (10 atoms, 384 k-points, light settings) to 20 s (20 atoms, 160 k-points, light settings) on 16 vCPUs (AMD EPYC), summing to 51 s.", "r²SCAN relaxation, 2 runs (5 atoms): 12 s (432 k-points, 5 steps) and 20 s (490 k-points, spin-polarised, 6 steps) on 4 vCPUs (AMD EPYC).", "r²SCAN relaxation, 4 runs (10 atoms, spin-polarised): from 12 s (6×6×6 k-mesh, 5 steps) to 23 s (512 k-points, 4 steps) on 16 vCPUs (AMD EPYC), summing to 68 s.", "r²SCAN single point with band energies (5 atoms, 1,024 k-points, bands at 258 k-points, spin-polarised): 13 s on 16 vCPUs (AMD EPYC).", "Together these used 51 vCPU-minutes."]}}